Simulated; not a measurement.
{"formula": "Cs3SbS4·H2O", "space_group": "P2_1/c", "property": "electric field gradients and quadrupole couplings", "method": {"name": "r²SCAN+rVV10", "program": "dft", "known_error": "In our tests on 74 crystals, 83 quadrupole couplings of various elements lay typically 10% from the measured ones, and within 25% four times in five, though small ones can be far off."}, "notes": ["The gradients are for atoms at rest. Vzz is the tensor's principal value of largest size. A coupling is the size of eQVzz/h, for the isotope's tabulated quadrupole moment Q (Stone, IAEA, INDC(NDS)-0833, 2021). A site's number counts its element's sites in the structure's order.", "Spin–orbit coupling is left out, which can move the gradients at and beside Sb. In our tests it moved some heavy elements' by next to nothing, and Bi's in Bi₂Se₃ by over half.", "Our tests had no ²H. Where water or a CH₃, NH₃ or NH₄ group turns, a measured coupling is an average, and can be far smaller.", "The remaining notes are on the crystal's structure and ground state.", "The gap in r²SCAN+rVV10 is typically 20 to 30% too narrow, by our tests."], "caution": "Some of these results are doubtful; see the notes after them.", "values": {"sites": {"Cs1": {"Vzz_1e21_V_per_m2": 4.13, "asymmetry": 0.54, "isotope": "133Cs", "quadrupole_coupling_size_MHz": 0.343, "highest_NQR_line_MHz": 0.071}, "Cs2": {"Vzz_1e21_V_per_m2": -5.21, "asymmetry": 0.33, "isotope": "133Cs", "quadrupole_coupling_size_MHz": 0.432, "highest_NQR_line_MHz": 0.092}, "Cs3": {"Vzz_1e21_V_per_m2": 6.12, "asymmetry": 0.48, "isotope": "133Cs", "quadrupole_coupling_size_MHz": 0.507, "highest_NQR_line_MHz": 0.106}, "Sb": {"Vzz_1e21_V_per_m2": 1.14, "asymmetry": 0.89, "Vzz_axis": "at 89° to its shortest bond (to S)", "isotope": "121Sb", "quadrupole_coupling_size_MHz": 14.9, "highest_NQR_line_MHz": 4.01}, "O": {"Vzz_1e21_V_per_m2": -13.2, "asymmetry": 0.84, "isotope": "17O", "quadrupole_coupling_size_MHz": 8.15, "highest_NQR_line_MHz": 2.21}, "H1": {"Vzz_1e21_V_per_m2": 3.36, "asymmetry": 0.12, "isotope": "2H", "quadrupole_coupling_size_MHz": 0.232, "highest_NQR_line_MHz": 0.181}, "H2": {"Vzz_1e21_V_per_m2": 3.35, "asymmetry": 0.13, "isotope": "2H", "quadrupole_coupling_size_MHz": 0.231, "highest_NQR_line_MHz": 0.181}, "S1": {"Vzz_1e21_V_per_m2": 19.3, "asymmetry": 0.04, "isotope": "33S", "quadrupole_coupling_size_MHz": 32.4, "highest_NQR_line_MHz": 16.2}, "S2": {"Vzz_1e21_V_per_m2": 19.6, "asymmetry": 0.04, "isotope": "33S", "quadrupole_coupling_size_MHz": 32.9, "highest_NQR_line_MHz": 16.5}, "S3": {"Vzz_1e21_V_per_m2": 18.6, "asymmetry": 0.09, "isotope": "33S", "quadrupole_coupling_size_MHz": 31.2, "highest_NQR_line_MHz": 15.6}, "S4": {"Vzz_1e21_V_per_m2": 19.0, "asymmetry": 0.12, "isotope": "33S", "quadrupole_coupling_size_MHz": 31.8, "highest_NQR_line_MHz": 15.9}}}, "structure": {"cell": {"a": 9.788, "b": 9.858, "c": 15.957, "beta": 126.96}, "sites": [["Cs", "4e", 0.0763, 0.0845, 0.4259], ["Cs", "4e", 0.2161, 0.5726, 0.4586], ["Cs", "4e", 0.3987, 0.6344, 0.7952], ["Sb", "4e", 0.2503, 0.2095, 0.7767], ["O", "4e", 0.2701, 0.6533, 0.0963], ["H", "4e", 0.3128, 0.5993, 0.1596], ["H", "4e", 0.366, 0.6564, 0.0916], ["S", "4e", 0.0139, 0.6744, 0.7555], ["S", "4e", 0.2159, 0.1785, 0.1363], ["S", "4e", 0.3776, -0.0031, 0.8023], ["S", "4e", 0.4329, 0.1672, 0.4324]], "relaxed_in": "r²SCAN+rVV10", "starting_structure": "a calculated one from the Materials Project"}, "ground_state": {"method": "r²SCAN+rVV10", "program": "dft", "energy_above_hull_meV_per_atom": 0, "magnetic_order": "none"}, "notes_on_the_results": {"notes": ["By Löwdin's projections, Sb's p orbital along the axis of Vzz holds 0.83 electrons, and the two across it 0.83 each on average. These counts move charge from anions to cations, so they compare only between sites with like neighbours, and to about 0.03 electron. In our tests an imbalance of under 0.2 electron followed the gradient poorly.", "Where the asymmetry is near 1, Vzz's sign and axis say little."]}, "run_times": {"this_property": ["r²SCAN+rVV10 single point with electric field gradients (44 atoms, 36 k-points): 30 s on 16 vCPUs (AMD EPYC).", "r²SCAN+rVV10 single point (44 atoms, 36 k-points): 30 s on 16 vCPUs (AMD EPYC).", "Together these used 16 vCPU-minutes."]}}